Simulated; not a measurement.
{"formula": "Hf2FePd9", "space_group": "P4/mmm", "property": "magnetic moments under pressure", "method": {"name": "r²SCAN, from cells of slightly less and more volume with the shape and atoms relaxed, at 0 K", "program": "dft", "known_error": "In our tests of r²SCAN on three strongly magnetic metals, the net moment's fall with pressure was within 12% of the measured one in two of them, but three times too small in YFe₂, and in 29 crystals whose d ln m/d ln V was 1 or more, another meta-GGA found no magnetic order in half, and typically differed by a factor of two in the rest."}, "notes": ["The values leave out spin–orbit coupling.", "The remaining notes are on the crystal's structure and ground state.", "r²SCAN can give a metal moments that are too large, or that the real one lacks, and can choose the wrong order."], "structure": {"cell": {"a": 3.951, "c": 11.793}, "sites": [["Hf", "2g", 0, 0, 0.3272], ["Fe", "1a", 0, 0, 0], ["Pd", "1c", 0.5, 0.5, 0], ["Pd", "2e", 0, 0.5, 0.5], ["Pd", "2h", 0.5, 0.5, 0.3318], ["Pd", "4i", 0, 0.5, 0.1625]], "relaxed_in": "r²SCAN", "starting_structure": "a calculated one from the Alexandria database"}, "values": {"log_moment_slope_with_log_volume": 0.15, "hydrostatic_bulk_modulus_GPa": 190}, "ground_state": {"method": "r²SCAN", "program": "dft", "energy_above_hull_meV_per_atom": 0, "magnetic_order": "antiferromagnetic"}, "notes_on_the_results": {"notes": ["With 2% less and more volume (steps of 0.02 in ln V), and the shape and atoms relaxed, in the same magnetic order, the pressure changes by +3.99 and −3.60 GPa, which is a bulk modulus of 190 GPa. Each 1% of volume changes a by 0.33% and c by 0.34%.", "The integral of the spin density's size, which is 0.35 μB per atom, changes by −0.32% when squeezed and by +0.28% when stretched, so d ln m/d ln V is 0.15."]}, "run_times": {"this_property": ["r²SCAN relaxation in a fixed cell, 6 runs (24 atoms, 280 k-points, spin-polarised): from 59 s (3 steps) to 2.7 min (4 steps) on 16 vCPUs (AMD EPYC), summing to 10 min."]}}